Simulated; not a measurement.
{"series": "added X (5.3 per nm², or 1/3 for each (1×1) cell of the unreconstructed face), on bare Ru(0001)", "what_changes": "the halogen X", "about": "These values are gathered from the members' own records, and the series may have further members that aren't given here. A pair of members is compared in the methods that have both. The methods disagree on it if two put it in opposite orders, each by more than any stated margin, and it's otherwise too close to tell if one is within that margin. Signs are counted likewise. A percentage is null where the mean size is within the margin. Agreement between methods doesn't show that they're right.", "quantities": [{"quantity": "the mean energy of 1/2 X₂(g) → X(surface), in eV", "methods_and_checks": ["r²SCAN+rVV10, on the lowest structures that a search on learned potentials and DFT's relaxations found. A mean or a change counts from the starting surface. RPBE and rev-vdW-DF2 are single points on the r²SCAN+rVV10 structures and lattice, and of those only rev-vdW-DF2 has dispersion. The cell keeps the untreated lattice, so a modified layer can be strained. Energies have no zero-point, thermal or spin–orbit terms, and none is a barrier. Against measurements, r²SCAN+rVV10 overbound atoms on metals by a mean 12% of their bonds (28% for halogens), where RPBE erred by 5%, and its shifts of levels were off by 38%. Both missed our marks."], "members": [{"member": "F", "note": "The added atoms lie on the surface, and break none of its back bonds.", "r²SCAN+rVV10": -3.35, "RPBE": -2.73, "rev-vdW-DF2": -3.09}, {"member": "Cl", "note": "The added atoms lie on the surface, and break none of its back bonds.", "r²SCAN+rVV10": -2.86, "RPBE": -2.05, "rev-vdW-DF2": -2.58}, {"member": "Br", "note": "The added atoms lie on the surface, and break none of its back bonds.", "r²SCAN+rVV10": -2.8, "RPBE": -1.94, "rev-vdW-DF2": -2.52}, {"member": "I", "note": "The added atoms lie on the surface, and break none of its back bonds.", "r²SCAN+rVV10": -2.8, "RPBE": -1.83, "rev-vdW-DF2": -2.51}], "agreement": {"margin": 0.03, "all methods": {"on_each_member's_sign": {"agree": 4, "disagree": 0}, "on_each_pair's_order": {"agree": 5, "disagree": 0, "too_close_to_tell": 1}}, "RPBE against r²SCAN+rVV10": {"on_each_member's_sign": {"agree": 4, "disagree": 0}, "on_each_pair's_order": {"agree": 5, "disagree": 0, "too_close_to_tell": 1}, "mean_difference": 0.815, "mean_absolute_difference_as_percent_of_the_mean_size": 27.6, "mean_absolute_difference_in_changes_between_members_as_percent_of_their_mean_size": 64.3}, "rev-vdW-DF2 against r²SCAN+rVV10": {"on_each_member's_sign": {"agree": 4, "disagree": 0}, "on_each_pair's_order": {"agree": 5, "disagree": 0, "too_close_to_tell": 1}, "mean_difference": 0.277, "mean_absolute_difference_as_percent_of_the_mean_size": 9.4, "mean_absolute_difference_in_changes_between_members_as_percent_of_their_mean_size": 5.3}}}, {"quantity": "the change of the work function, in eV", "methods_and_checks": ["r²SCAN+rVV10, on the lowest structures that a search on learned potentials and DFT's relaxations found. A mean or a change counts from the starting surface. RPBE and rev-vdW-DF2 are single points on the r²SCAN+rVV10 structures and lattice, and of those only rev-vdW-DF2 has dispersion. The cell keeps the untreated lattice, so a modified layer can be strained. Energies have no zero-point, thermal or spin–orbit terms, and none is a barrier. Against measurements, r²SCAN+rVV10 overbound atoms on metals by a mean 12% of their bonds (28% for halogens), where RPBE erred by 5%, and its shifts of levels were off by 38%. Both missed our marks."], "members": [{"member": "F", "r²SCAN+rVV10": 0.75, "RPBE": 0.71, "rev-vdW-DF2": 0.69}, {"member": "Cl", "r²SCAN+rVV10": -0.11, "RPBE": -0.08, "rev-vdW-DF2": -0.21}, {"member": "Br", "r²SCAN+rVV10": -0.46, "RPBE": -0.45, "rev-vdW-DF2": -0.59}, {"member": "I", "r²SCAN+rVV10": -0.91, "RPBE": -0.87, "rev-vdW-DF2": -1.02}], "agreement": {"margin": 0.03, "all methods": {"on_each_member's_sign": {"agree": 4, "disagree": 0}, "on_each_pair's_order": {"agree": 6, "disagree": 0}}, "RPBE against r²SCAN+rVV10": {"on_each_member's_sign": {"agree": 4, "disagree": 0}, "on_each_pair's_order": {"agree": 6, "disagree": 0}, "mean_difference": 0.01, "mean_absolute_difference_as_percent_of_the_mean_size": 5.4, "mean_absolute_difference_in_changes_between_members_as_percent_of_their_mean_size": 4.9}, "rev-vdW-DF2 against r²SCAN+rVV10": {"on_each_member's_sign": {"agree": 4, "disagree": 0}, "on_each_pair's_order": {"agree": 6, "disagree": 0}, "mean_difference": -0.1, "mean_absolute_difference_as_percent_of_the_mean_size": 17.9, "mean_absolute_difference_in_changes_between_members_as_percent_of_their_mean_size": 4.1}}}, {"quantity": "the energy to take off Ru(g), in eV", "methods_and_checks": ["r²SCAN+rVV10. Each value is one local removal from the lowest structure that a search found, with ligands from within 5 Å. What stays behind was only relaxed, so a value is an upper bound, and can jump by several eV between members with the atom that was within reach and how well its hole heals. All the methods share those structures, so their agreement doesn't make such a jump a trend in etching. None has been checked against a measurement. RPBE and rev-vdW-DF2 are single points on the r²SCAN+rVV10 structures and lattice, and of those only rev-vdW-DF2 has dispersion. The cell keeps the untreated lattice, so a modified layer can be strained. Energies have no zero-point, thermal or spin–orbit terms, and none is a barrier."], "members": [{"member": "F", "note": "Bonds cut: 9 Ru–Ru and 1 Ru–F. With the rest in its lowest known form it would be 7.46 eV in r²SCAN+rVV10.", "r²SCAN+rVV10": 7.86, "RPBE": 6.82, "rev-vdW-DF2": 8.23}, {"member": "Cl", "note": "Bonds cut: 9 Ru–Ru and 1 Ru–Cl.", "r²SCAN+rVV10": 8.19, "RPBE": 7.12, "rev-vdW-DF2": 8.57}, {"member": "Br", "note": "Bonds cut: 9 Ru–Ru and 1 Ru–Br.", "r²SCAN+rVV10": 8.25, "RPBE": 7.17, "rev-vdW-DF2": 8.62}, {"member": "I", "note": "Bonds cut: 9 Ru–Ru and 1 Ru–I.", "r²SCAN+rVV10": 8.33, "RPBE": 7.22, "rev-vdW-DF2": 8.68}], "agreement": {"margin": 0.03, "all methods": {"on_each_member's_sign": {"agree": 4, "disagree": 0}, "on_each_pair's_order": {"agree": 6, "disagree": 0}}, "RPBE against r²SCAN+rVV10": {"on_each_member's_sign": {"agree": 4, "disagree": 0}, "on_each_pair's_order": {"agree": 6, "disagree": 0}, "mean_difference": -1.07, "mean_absolute_difference_as_percent_of_the_mean_size": 13.2, "mean_absolute_difference_in_changes_between_members_as_percent_of_their_mean_size": 15.0}, "rev-vdW-DF2 against r²SCAN+rVV10": {"on_each_member's_sign": {"agree": 4, "disagree": 0}, "on_each_pair's_order": {"agree": 6, "disagree": 0}, "mean_difference": 0.367, "mean_absolute_difference_as_percent_of_the_mean_size": 4.5, "mean_absolute_difference_in_changes_between_members_as_percent_of_their_mean_size": 6.1}}}, {"quantity": "the energy to take off RuX₄(g), in eV", "methods_and_checks": ["r²SCAN+rVV10. Each value is one local removal from the lowest structure that a search found, with ligands from within 5 Å. What stays behind was only relaxed, so a value is an upper bound, and can jump by several eV between members with the atom that was within reach and how well its hole heals. All the methods share those structures, so their agreement doesn't make such a jump a trend in etching. None has been checked against a measurement. RPBE and rev-vdW-DF2 are single points on the r²SCAN+rVV10 structures and lattice, and of those only rev-vdW-DF2 has dispersion. The cell keeps the untreated lattice, so a modified layer can be strained. Energies have no zero-point, thermal or spin–orbit terms, and none is a barrier."], "members": [{"member": "F", "note": "Bonds cut: 9 Ru–Ru and 11 Ru–F. It had 1 of its 4 ligands, and took 3 from other atoms.", "r²SCAN+rVV10": 7.39, "RPBE": 5.15, "rev-vdW-DF2": 7.15}, {"member": "Cl", "note": "Bonds cut: 11 Ru–Cl and 9 Ru–Ru. It had 1 of its 4 ligands, and took 3 from other atoms.", "r²SCAN+rVV10": 11.1, "RPBE": 7.74, "rev-vdW-DF2": 10.35}, {"member": "Br", "note": "Bonds cut: 9 Ru–Ru and 11 Ru–Br. It had 1 of its 4 ligands, and took 3 from other atoms.", "r²SCAN+rVV10": 11.82, "RPBE": 8.2, "rev-vdW-DF2": 10.93}, {"member": "I", "note": "Bonds cut: 9 Ru–Ru and 11 Ru–I. It had 1 of its 4 ligands, and took 3 from other atoms.", "r²SCAN+rVV10": 12.82, "RPBE": 8.71, "rev-vdW-DF2": 11.79}], "agreement": {"margin": 0.03, "all methods": {"on_each_member's_sign": {"agree": 4, "disagree": 0}, "on_each_pair's_order": {"agree": 6, "disagree": 0}}, "RPBE against r²SCAN+rVV10": {"on_each_member's_sign": {"agree": 4, "disagree": 0}, "on_each_pair's_order": {"agree": 6, "disagree": 0}, "mean_difference": -3.33, "mean_absolute_difference_as_percent_of_the_mean_size": 30.9, "mean_absolute_difference_in_changes_between_members_as_percent_of_their_mean_size": 34.5}, "rev-vdW-DF2 against r²SCAN+rVV10": {"on_each_member's_sign": {"agree": 4, "disagree": 0}, "on_each_pair's_order": {"agree": 6, "disagree": 0}, "mean_difference": -0.728, "mean_absolute_difference_as_percent_of_the_mean_size": 6.7, "mean_absolute_difference_in_changes_between_members_as_percent_of_their_mean_size": 14.8}}}, {"quantity": "the energy to take off RuX₃(g), in eV", "methods_and_checks": ["r²SCAN+rVV10. Each value is one local removal from the lowest structure that a search found, with ligands from within 5 Å. What stays behind was only relaxed, so a value is an upper bound, and can jump by several eV between members with the atom that was within reach and how well its hole heals. All the methods share those structures, so their agreement doesn't make such a jump a trend in etching. None has been checked against a measurement. RPBE and rev-vdW-DF2 are single points on the r²SCAN+rVV10 structures and lattice, and of those only rev-vdW-DF2 has dispersion. The cell keeps the untreated lattice, so a modified layer can be strained. Energies have no zero-point, thermal or spin–orbit terms, and none is a barrier."], "members": [{"member": "Cl", "note": "Bonds cut: 9 Ru–Ru and 8 Ru–Cl. It had 1 of its 3 ligands, and took 2 from other atoms.", "r²SCAN+rVV10": 9.78, "RPBE": 7.08, "rev-vdW-DF2": 9.5}, {"member": "Br", "note": "Bonds cut: 9 Ru–Ru and 8 Ru–Br. It had 1 of its 3 ligands, and took 2 from other atoms.", "r²SCAN+rVV10": 10.39, "RPBE": 7.49, "rev-vdW-DF2": 10.03}, {"member": "I", "note": "Bonds cut: 9 Ru–Ru and 8 Ru–I. It had 1 of its 3 ligands, and took 2 from other atoms. With the rest in its lowest known form it would be 11.17 eV in r²SCAN+rVV10.", "r²SCAN+rVV10": 11.31, "RPBE": 7.96, "rev-vdW-DF2": 10.82}], "agreement": {"margin": 0.03, "all methods": {"on_each_member's_sign": {"agree": 3, "disagree": 0}, "on_each_pair's_order": {"agree": 3, "disagree": 0}}, "RPBE against r²SCAN+rVV10": {"on_each_member's_sign": {"agree": 3, "disagree": 0}, "on_each_pair's_order": {"agree": 3, "disagree": 0}, "mean_difference": -2.98, "mean_absolute_difference_as_percent_of_the_mean_size": 28.4, "mean_absolute_difference_in_changes_between_members_as_percent_of_their_mean_size": 42.5}, "rev-vdW-DF2 against r²SCAN+rVV10": {"on_each_member's_sign": {"agree": 3, "disagree": 0}, "on_each_pair's_order": {"agree": 3, "disagree": 0}, "mean_difference": -0.377, "mean_absolute_difference_as_percent_of_the_mean_size": 3.6, "mean_absolute_difference_in_changes_between_members_as_percent_of_their_mean_size": 13.7}}}]}